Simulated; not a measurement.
{"film": "Ni", "face": "Ni(111)", "precursor": "Ni(Me-amd)2", "co_reactants": ["Zn(C2H5)2"], "abbreviations": {"HMe-amd": "N,N'-dimethylacetamidine, C4H10N2", "Me-amd": "N,N'-dimethylacetamidinate, C4H9N2"}, "about": "A calculated cycle of thermal atomic layer deposition (ALD), in growth on one face of the film itself, so it says nothing of nucleation on another material. Its values are calculated, and use a measurement only where they say so. The precursor and the process may never have been tried, and volatility wasn't calculated. * marks an adsorbed species, (g) a gas and (s) a solid. Formulas show which atoms are joined, and no multiple bonds.", "caveat": "In rev-vdW-DF2's tests of this slab with Cl, CO and an adatom, a finer k-mesh than the energies' moved an energy of adsorption by up to 0.01 eV (0.8%), a wider cell (where the site was the same) by 0.007 eV (0.4%), and more held layers by 0.01 eV (0.6%), where the percentages are of those energies' mean size. r²SCAN+rVV10 makes the clean slab a stronger magnet than rev-vdW-DF2 does (0.81 μB an atom against 0.65), and can stand apart on it: counted from CH₄ and H₂, it puts a C atom 0.48 eV higher, against at most 0.13 on the pure metals without spin.", "series": ["Thermal ALD on Ni(111) with Zn(C2H5)2, in which the metal's precursor changes", "Thermal ALD on Ni(111) from Ni(Me-amd)2, in which the co-reactant changes", "Thermal ALD from Ni(Me-amd)2 and Zn(C2H5)2, in which the film or its face changes"], "conditions": "Ni(Me-amd)2 at 10 Pa for 2 s, then Zn(C2H5)2 at 100 Pa for 10 s, each followed by 5 s in vacuum.", "method": {"slab": "The slab was cut from the crystal at rev-vdW-DF2's lattice (a = 3.497 Å), and is 6.1 Å thick, with its lowest 50% of atoms held. It's a magnet in rev-vdW-DF2, with up to 0.7 μB on an atom, and the learned potentials that proposed its structures take no spin.", "dft": "Plane-wave PAW DFT in our DFT code. Each adsorbed fragment and each step was calculated alone on a slab about 11 to 14 Å wide. Learned potentials proposed poses and paths, and rev-vdW-DF2 gave the structures and the adsorbates' harmonic vibrations. r²SCAN+rVV10, optB88-vdW and RPBE are single points on those. optB88-vdW is close kin to rev-vdW-DF2, so their agreement shows little. RPBE has no dispersion, and can leave a molecule unbound on those structures, which acts as a false barrier to its landing, so its kinetics means little for bulky precursors.", "network": "The steps were listed by rule: the loss of each ligand, the scissions of small fragments, chosen transfers of H and of ligands, and the ways to volatile products. A step outside that list may be faster. A metal complex or silane that any of our cycles doses is taken only in the pose in which it lands, even where a step makes it on the face. Some have a form that is lower by 0.2 to about 2 eV, so such a step can be far too slow. A larger ligand breaks down only by the one or two routes that a rough search with the learned potential PET-MAD found easiest, and takes H in one order. That choice matters: for one Ru precursor, adding other cycles' carbon fragments cut the growth 7 to 600 times, and the precursor's own deposition thousands of times. The co-reactant by itself runs on all this cycle's steps, which depend on the precursor's ligands, so its own deposit, and whether growth counts as self-limited, can differ greatly between cycles on one face.", "rates": "Harmonic transition-state theory, on the adsorbates' own modes less a saddle's lowest, with those under 50 cm⁻¹ raised to that, and ideal gases with their full entropy. There's no tunnelling, and equivalent paths count once. Diffusion and a molecule's landing in its adsorbed state are assumed to have no barrier. An atom joins or leaves a solid, with no barrier, as a bare adatom. On a flat face a lone one usually lies well above the solid, so the last ligand may leave more easily at a real step or island. A metal atom can also do so with one of the face's O, as at a kink, and in a further run with one halogen. Either can give etching, which may or may not be real. Where DFT's layers of a compound film's own elements, or of Al or Zn, gather into islands, atoms also pass straight between those and the solids, which can speed etching as well as growth, though a step's values are a lone adatom's. Other atoms first have to leave theirs.", "simulation": "Our own mean-field rate equations, with 15 sites a nm² and nothing fitted to measurements, ran from the clean face for up to 100 cycles. Residues can go on building up for thousands, so even a growth that isn't marked as still changing may later fall, or stop. By-products never return, one with a metal, Si or B but no C or H leaves no faster than its vapour pressure in that functional allows (where it isn't also a reactant, and the calculated solids and 100 Pa of O2 can make it up; RPBE's is often many powers of ten above the others', and can give false etching), and the face keeps its structure. In a cycle, residues stay on top and block the face, and a solid that their chemical potentials favour is only noted. The precursor was also run by itself, on the steps that all its cycles on this face share, and once more with its metal's carbides, nitrides, oxides and phosphides free to grow and one atomic layer of the film within reach. Any carbon of its own can also become graphite, with no barrier, in a third such run, and in no other. In those three its own O, and its N except on a nitride, are crowded as its other fragments are. No other solid has a surface of its own, so the model can miss the growth of an oxide that ends a real window. The cycles ended sooner only where they repeated exactly, or were very slow to integrate. Any others are marked as still changing if their deposit varied by over 5% plus 0.005 atoms a nm² in the last 30, unless they swing. A swing's mean can depend on the time steps. Bare foreign adatoms that are under 1e-20 a site name no solid, unless the face also holds islands of them, or bare carbon chains.", "crowding": "A fragment's binding weakens as in DFT's layers of it, or of one with the same two or more atoms other than H, and steeply beyond the densest, which a small cell can make too sharp for a large ligand. Any other, and NH3, is raised by the layer's spreading pressure times its van der Waals footprint, and if it's volatile by at most its binding. Any attraction in DFT's layers is left out, unless single atoms gather into islands. A gas with a calculated vapour pressure counts as volatile above 1e-4 Pa, a sharp switch that can itself start or stop the growth. Only this cycle's own layers lend their curves, so another cycle on this face may crowd the same fragment differently. A molecule that may lie on top of the layer takes almost no room, so one that evaporates slowly can pile up past a layer. A metal complex's saddle is raised as its reactants are, and any other by the mean of its two sides. There are no hydrogen bonds between unlike species, so NH3 and H2O are hindered too much. In 5678 of our rev-vdW-DF2 calculations of a fragment or a saddle in a layer of another, made after this rule was chosen, the mean rise was 0.52 eV, and 0.80 eV by this rule, whose mean error was 0.50 eV (77% of the rises' mean size). 40% of those layers were of O, CO, Cl or F, and 75% on pure metals. A full layer can jam, since a step's products need their whole size in it, which can give a false lack of growth. Growth can be very sensitive to those sizes: making one residue 7% smaller cut one cycle's a hundredfold, and giving fragments that differ only in H their own sizes, in place of one, moved some onsets by over 200 K, in several functionals alike. The model also assumes that H crowds only H, that bare metal atoms crowd only each other, that a co-reactant's own O, N, halogen, Si, B, Al or Zn species crowd only each other (but for O beside a halide or oxide precursor), and that all the rest crowd each other. In DFT's layers those groups do crowd each other. The assumption stands in for a real layer's defects and for reactions on top of it, so the groups' amounts can add up to more than a real face holds. One further run has a single group. Where a layer was calculated in two cells, and its lone fragment binds more strongly in the wider one than in the narrower, that gain is left out, as is any smaller repulsion."}, "checks_against_measurements": ["This model missed our pass mark against published processes (70% of each outcome right, and temperatures within 50 K, better than guessing their median and 75% in order). So did an earlier version, whose cases guided its changes. It ran at its own doses, on flat faces, and is fitted to no case, but wasn't built blind to any. Growth counted, self-limited or not, at any temperature that the paper tried, unless one foreign solid stayed favoured. The figures are rev-vdW-DF2's. Its new cases are too few for a pass. Of 6 processes that grew the metal, it grew it in 3, but all of those are just old cases with one more dose. In 6 that grew an oxide or a nitride, it grew no metal, but nothing else either. For 7 precursors, its temperatures of decomposition were a mean 219 K from the published ones (42% of the absolute temperature; +162 K with its sign), or 120 K (23%; +40 K) if their carbon can become graphite, against 85 K for guessing their median. Many of the published ones are only upper bounds, and one is disputed. On the old cases, which are no test of the changes, it grew the metal in 19 of the 24 that did (RPBE in 4, and rev-vdW-DF2 in 2 if every adsorbate crowds every other), and wrongly in 3 of the 11 that didn't. It was off by 78 K (16%; +58 K) in 18 lowest reported temperatures of growth, against 47 K for guessing, and by 267 K (50%; +255 K) in 8 of decomposition, or 126 K (24%; +37 K) with graphite, against 86 K. Temperatures outside 50 to 650 °C count as those ends, and without graphite 9 of the 15 precursors didn't decompose below 650 °C. Most of the processes that grew the metal burn the ligands of Ru, Rh or Ir, and none confirms the model's growth from a chloride, or of a silicide or an aluminide.", "The model also missed our pass mark on published processes for Co, Cu, Ni, Pt, W and four nitrides, with no silicide or aluminide among them. They were listed beforehand, but the model was then changed after runs on closely related cycles, and a few weren't calculated. In rev-vdW-DF2 it grew the metal in 13 of 15 that did (7 if every adsorbate crowds every other, and 4 in RPBE), though two of those were only a Cu precursor's own decomposition. The count stayed at 13 until more of nitrogen's steps were added, which made it 14, but that came after these results had been seen, so the gain is no test. It grew the metal in just 2 of 12 more that had been set aside as poorer tests. It grew a conducting nitride in 2 of 10 that did, and only from 450 °C. Of 28 that gave an oxide, another nitride or nothing, it wrongly grew the conductor in 11 (4 with that crowding), and nothing in 14. With O₂ or O₃ as the only co-reactant, all 12 processes of Co, Cu, Ni and W really gave oxides, but it gave the metal in 7. It was off by a mean 122 K (23% of the absolute temperature; +89 K with its sign) in 11 lowest reported temperatures of growth, most of all on the nitrides, against 79 K for guessing their median. In 11 temperatures of decomposition, many only bounds and none on Cu or Ni, it was off by 264 K (51%; +264 K), or 135 K (26%; +84 K) with graphite, against 66 K. Those figures count as 650 °C the 2 that didn't grow below that, and the 7 that didn't decompose (1 with graphite).", "Against the tabulated enthalpies of 26 whole reactions of 12 precursors (halides, carbonyls and RuO₄), for each molecule of precursor, the mean absolute error was 1.57 eV (47% of the mean size) in rev-vdW-DF2, 1.59 (47%) in r²SCAN+rVV10, 1.94 (57%) in optB88-vdW and 1.76 (52%) in RPBE. Every one was too far uphill in every method, so the methods' spread doesn't show this error. VASP repeated three of them in all but RPBE, and was a further 0.05 to 0.36 eV uphill (2% to 13% of the error). In rev-vdW-DF2, 93 differences between them of over 0.3 eV (5.1 on average) were 15% off, and 95% had the right sign. So rev-vdW-DF2 missed our pass mark (0.5 eV and 15%). For 3 that burn two precursors' ligands, the mean absolute error was 5.53 eV (8.9% of the mean size) in rev-vdW-DF2, 4.46 (7.1%) in r²SCAN+rVV10, 5.67 (9.1%) in optB88-vdW and 4.88 (7.8%) in RPBE. So rev-vdW-DF2 missed our pass mark (the same).", "Against 15 barriers of small molecules on Ru, Rh, Ir and NiAl, derived from measurements (three are those of functionals that match molecular beams, one of them RPBE), the mean absolute error was 0.41 eV (46% of the mean size) in rev-vdW-DF2, 0.50 (55%) in r²SCAN+rVV10, 0.35 (39%) in optB88-vdW and 0.16 (18%) in RPBE. On average rev-vdW-DF2 put the 7 from the gas 0.56 eV (77%) too low, the 5 splittings on the surface 0.29 eV (31%) too low and the 3 recombinations 0.28 eV (22%) too high. In rev-vdW-DF2, 29 differences between them of over 0.2 eV (0.87 on average) were 58% off, and 86% had the right sign. So rev-vdW-DF2 missed our pass mark (0.2 eV and 25%, with differences under 50% off and 85% right in sign). RPBE met it. Trends between faces are barely tested. No measured case had a halogen, a precursor or a large ligand, or was on Mo or a silicide.", "Against 9 binding energies of H, O and small molecules on Ru, Rh and Ir, derived from measurements, the mean absolute error was 0.33 eV (29% of the mean size) in rev-vdW-DF2, 0.49 (43%) in r²SCAN+rVV10, 0.33 (29%) in optB88-vdW and 0.29 (25%) in RPBE. In rev-vdW-DF2, all of them were too strong. RPBE's error is mostly that of NH₃ and two alkanes, which it binds too weakly or not at all. In rev-vdW-DF2, 7 differences between them of over 0.2 eV (0.61 on average) were 25% off, and 100% had the right sign. So rev-vdW-DF2 missed our pass mark (0.2 eV and 25%, with differences under 50% off and 85% right in sign). Trends between faces are barely tested. No measured case had a halogen, a precursor or a large ligand, or was on Mo or a compound."], "this_network": {"fragments": 68, "steps": {"with a saddle": 96, "with no saddle on their lowest proposed path": 2, "with an estimated top": 1}, "layers": 14}, "how_steps_are_given": "Each functional's list is the reaction energy and the barrier (electronic, in eV), and log10 of the rate constant per second at 200, 300 and 400 °C. All are for the bare face, and count from reactants that lie apart, so crowding changes them. A rate is the constant times each reactant's coverage, and a landing's is for one site at its dose's pressure. The bonds and the prefactor are rev-vdW-DF2's, and the prefactor goes with the electronic barrier at 300 °C. The lists of fastest steps rank only scissions, chosen transfers and desorption, and not additions or most other reverse steps, which may be faster.", "cycle": {"simulation": "rev-vdW-DF2's at 400 °C", "outcome": "no growth of Ni, with solid C favoured", "route": "A closed route for one unit of film, which doesn't run at any useful rate. It's pieced together from the commonest steps in any of that simulation's cycles, with a preference for taking up a co-reactant and for ordinary by-products.", "net": {"reaction": "Ni(Me-amd)2(g) + 4 Zn(C2H5)2(g) → Ni(s) + 4 Zn(g) + 10 C2H4(g) + 4 HCN(g) + 7 H2(g)", "electronic energy, and free energy at 200, 300 and 400 °C with each gas at 1 bar, in eV": {"rev-vdW-DF2": [15.38, 0.54, -2.09, -4.72], "r²SCAN+rVV10": [18.63, 3.79, 1.16, -1.47], "optB88-vdW": [14.72, -0.12, -2.75, -5.38], "RPBE": [12.8, -2.04, -4.67, -7.3]}, "agreement": "The functionals disagree on the sign at 300 °C, where they differ by up to 5.83 eV, or 219% of its mean size.", "by_other_methods": {"about": "Enthalpy at 298 K, partly from measurement. The gases and the solid's free atoms are in each method, in Gaussians, with rev-vdW-DF2's vibrations. The atoms condense by their elements' measured enthalpies of sublimation (CRC Handbook, 2000), and a compound forms from its elements in rev-vdW-DF2. It has no spin–orbit coupling, whose lowering of a heavy atom would put deposition further downhill. No rate or simulation uses it. Against the tabulated enthalpies of 12 reductions of gaseous halides and oxides by H₂, the mean absolute error was 0.46 eV (20% of the mean size) in ωB97M-V, 0.55 (23%) in ωB97M(2) and 0.35 (15%) in CCSD(T). So ωB97M-V missed our pass mark (0.5 eV and 15%). On the 26 reactions by which the slabs' methods were checked, the mean absolute error was 0.72 eV (21% of the mean size) in ωB97M-V, 0.85 (25%) in ωB97M(2) and 0.32 (9.4%) in CCSD(T). On the 3 that burn ligands, the mean absolute error was 1.68 eV (2.7% of the mean size) in ωB97M-V, 1.68 (2.7%) in ωB97M(2) and 0.32 (2.1%) in CCSD(T) (on the 1 that gave a value). No scored case had Rh or Ir. The double hybrid ωB97M(2) can break down on Ni and Co complexes: it gives 4.0 eV for Ni(CO)4 → Ni + 4 CO, over twice CCSD(T)'s 1.9. No scored case had Co.", "enthalpy_at_25_°C_eV": {"CCSD(T)": 13.88, "ωB97M-V": 13.42, "ωB97M(2)": 14.44}}}, "doses": [{"dose": "Ni(Me-amd)2", "sum": "Ni(Me-amd)2(g) → Ni(s) + 4 HCN(g) + 7 H2(g) + 2 C2*", "steps": [{"step": "Ni(Me-amd)2(g) → Ni(Me-amd)2*", "rev-vdW-DF2": [-3.37, 0.0, 3.7, 3.7, 3.7], "r²SCAN+rVV10": [-3.81, 0.0, 3.7, 3.7, 3.7], "optB88-vdW": [-3.37, 0.0, 3.7, 3.7, 3.7], "RPBE": [0.29, 0.29, -11.0, -10.4, -9.9]}, {"step": "Ni(Me-amd)2* → Ni(CH3NC(CH3)NCH2)(Me-amd)* + H*", "rev-vdW-DF2": [-0.22, 0.6, 8.1, 9.0, 9.6], "r²SCAN+rVV10": [-0.15, 0.65, 7.5, 8.5, 9.2], "optB88-vdW": [-0.14, 0.7, 7.0, 8.1, 8.9], "RPBE": [-0.05, 0.75, 6.5, 7.7, 8.5], "bonds_at_the_saddle": "C–H 1.52 Å", "log10_prefactor": 14.3}, {"step": "Ni(CH3NC(CH3)NCH2)(Me-amd)* → Ni(Me-amd)* + CH3NC(CH3)NCH2*", "note": "Its top is the highest of several saddles.", "rev-vdW-DF2": [0.31, 0.99, 4.6, 6.4, 7.7], "r²SCAN+rVV10": [0.08, 0.76, 7.0, 8.5, 9.5], "optB88-vdW": [0.18, 0.97, 4.9, 6.7, 7.9], "RPBE": [-0.65, 0.55, 9.3, 10.3, 11.1], "bonds_at_the_saddle": "Ni–N 2.63 Å", "log10_prefactor": 15.2}, {"step": "Ni(Me-amd)* → Ni* + Me-amd*", "rev-vdW-DF2": [0.19, 0.41, 8.8, 9.5, 10.0], "r²SCAN+rVV10": [0.18, 0.51, 7.7, 8.6, 9.3], "optB88-vdW": [0.21, 0.4, 8.9, 9.6, 10.1], "RPBE": [0.19, 0.33, 9.6, 10.2, 10.6], "bonds_at_the_saddle": "Ni–N 3.47 Å", "log10_prefactor": 13.1}, {"step": "Me-amd* → CH3NC(CH3)NCH2* + H*", "rev-vdW-DF2": [-0.19, 0.55, 8.7, 9.5, 10.1], "r²SCAN+rVV10": [-0.1, 0.64, 7.8, 8.7, 9.4], "optB88-vdW": [-0.12, 0.65, 7.6, 8.6, 9.3], "RPBE": [-0.04, 0.69, 7.3, 8.3, 9.1], "bonds_at_the_saddle": "C–H 1.52 Å", "log10_prefactor": 14.4}, {"step": "CH3NC(CH3)NCH2* → CH3NC(CH3)NCH* + H*", "times": "2", "rev-vdW-DF2": [-0.09, 0.57, 8.6, 9.4, 10.0], "r²SCAN+rVV10": [-0.03, 0.6, 8.2, 9.1, 9.8], "optB88-vdW": [0.01, 0.68, 7.4, 8.5, 9.2], "RPBE": [0.04, 0.68, 7.4, 8.5, 9.2], "bonds_at_the_saddle": "C–H 1.62 Å", "log10_prefactor": 14.4}, {"step": "CH3NC(CH3)NCH* → CH3NC(CH3)NC* + H*", "times": "2", "rev-vdW-DF2": [-0.38, 0.49, 9.2, 9.9, 10.4], "r²SCAN+rVV10": [-0.22, 0.64, 7.6, 8.6, 9.3], "optB88-vdW": [-0.38, 0.5, 9.0, 9.8, 10.3], "RPBE": [-0.53, 0.31, 11.1, 11.5, 11.7], "bonds_at_the_saddle": "C–H 1.45 Å", "log10_prefactor": 14.2}, {"step": "CH3NC(CH3)NC* → CH2NC(CH3)NC* + H*", "times": "2", "rev-vdW-DF2": [0.06, 0.78, 5.8, 6.9, 7.8], "r²SCAN+rVV10": [0.16, 0.83, 5.2, 6.5, 7.4], "optB88-vdW": [0.13, 0.89, 4.6, 6.0, 6.9], "RPBE": [0.33, 1.03, 3.2, 4.8, 5.9], "bonds_at_the_saddle": "C–H 1.54 Å", "log10_prefactor": 13.8}, {"step": "CH2NC(CH3)NC* → CHNC(CH3)NC* + H*", "times": "2", "rev-vdW-DF2": [-0.18, 0.5, 9.0, 9.7, 10.2], "r²SCAN+rVV10": [-0.24, 0.44, 9.7, 10.3, 10.7], "optB88-vdW": [-0.07, 0.62, 7.7, 8.7, 9.4], "RPBE": [-0.06, 0.67, 7.2, 8.3, 9.0], "bonds_at_the_saddle": "C–H 1.64 Å", "log10_prefactor": 14.1}, {"step": "CHNC(CH3)NC* → CNC(CH3)NC* + H*", "times": "2", "rev-vdW-DF2": [-0.72, 0.18, 13.0, 13.1, 13.1], "r²SCAN+rVV10": [-0.7, 0.17, 13.0, 13.1, 13.1], "optB88-vdW": [-0.7, 0.22, 12.5, 12.8, 12.9], "RPBE": [-0.85, 0.03, 13.0, 13.1, 13.1], "bonds_at_the_saddle": "C–H 1.44 Å", "log10_prefactor": 14.6}, {"step": "CNC(CH3)NC* → CNC(CH2)NC* + H*", "times": "2", "rev-vdW-DF2": [0.64, 1.73, -4.0, -1.2, 0.9], "r²SCAN+rVV10": [0.63, 1.79, -4.7, -1.7, 0.4], "optB88-vdW": [0.65, 1.74, -4.2, -1.3, 0.8], "RPBE": [0.76, 2.08, -7.8, -4.3, -1.8], "bonds_at_the_saddle": "C–H 1.83 Å", "log10_prefactor": 14.0}, {"step": "CNC(CH2)NC* → CH2CNC* + CN*", "times": "2", "rev-vdW-DF2": [0.76, 1.44, -1.5, 1.1, 2.8], "r²SCAN+rVV10": [0.4, 1.38, -0.8, 1.6, 3.3], "optB88-vdW": [0.84, 1.5, -2.1, 0.6, 2.4], "RPBE": [1.3, 1.95, -6.9, -3.4, -0.9], "bonds_at_the_saddle": "C–N 1.92 Å", "log10_prefactor": 13.8}, {"step": "CH2CNC* → CH2C* + CN*", "times": "2", "rev-vdW-DF2": [-0.59, 0.42, 9.3, 10.0, 10.6], "r²SCAN+rVV10": [-0.79, 0.41, 9.4, 10.2, 10.7], "optB88-vdW": [-0.61, 0.4, 9.5, 10.2, 10.7], "RPBE": [-0.59, 0.4, 9.5, 10.3, 10.8], "bonds_at_the_saddle": "N–C 1.84 Å", "log10_prefactor": 13.7}, {"step": "CH2C* → CHC* + H*", "times": "2", "rev-vdW-DF2": [-0.03, 0.84, 5.4, 6.7, 7.6], "r²SCAN+rVV10": [-0.11, 0.75, 6.3, 7.5, 8.3], "optB88-vdW": [0.08, 0.96, 4.1, 5.6, 6.7], "RPBE": [0.16, 1.01, 3.6, 5.2, 6.4], "bonds_at_the_saddle": "C–H 1.34 Å", "log10_prefactor": 14.1}, {"step": "CHC* → C2* + H*", "times": "2", "rev-vdW-DF2": [0.51, 1.3, 1.0, 3.1, 4.7], "r²SCAN+rVV10": [0.42, 1.28, 1.2, 3.3, 4.8], "optB88-vdW": [0.53, 1.35, 0.4, 2.6, 4.2], "RPBE": [0.57, 1.35, 0.4, 2.7, 4.3], "bonds_at_the_saddle": "C–H 1.46 Å", "log10_prefactor": 14.5}, {"step": "CN* + H* → HCN*", "times": "4", "rev-vdW-DF2": [-0.07, 1.0, 3.3, 5.2, 6.5], "r²SCAN+rVV10": [0.06, 1.1, 2.3, 4.3, 5.7], "optB88-vdW": [-0.07, 1.02, 3.1, 5.0, 6.3], "RPBE": [-0.09, 1.0, 3.3, 5.2, 6.5], "bonds_at_the_saddle": "C–H 1.66 Å", "log10_prefactor": 13.9}, {"step": "HCN* → HCN(g)", "times": "4", "rev-vdW-DF2": [1.7, 1.7, -0.9, 2.2, 4.3], "r²SCAN+rVV10": [1.92, 1.92, -3.2, 0.3, 2.7], "optB88-vdW": [1.55, 1.55, 0.7, 3.5, 5.4], "RPBE": [0.83, 0.83, 8.3, 9.8, 10.8], "log10_prefactor": 17.1}, {"step": "2 H* → H2*, with no saddle by assumption", "times": "7", "note": "Many starts of H2* fell apart as they relaxed on the learned potential PET-MAD, so the simulation lets it split and rejoin with no saddle, beside any path that has one. DFT didn't test that.", "reaction_energy_eV": {"rev-vdW-DF2": 0.82, "r²SCAN+rVV10": 0.85, "optB88-vdW": 0.79, "RPBE": 0.76}}, {"step": "H2* → H2(g)", "times": "7", "rev-vdW-DF2": [0.26, 0.26, 11.8, 12.2, 12.4], "r²SCAN+rVV10": [0.35, 0.35, 10.9, 11.4, 11.7], "optB88-vdW": [0.2, 0.2, 12.5, 12.7, 12.9], "RPBE": [0.0, 0.0, 13.0, 13.1, 13.1], "log10_prefactor": 14.4}, {"step": "Ni* → Ni(s)", "reaction_energy_eV": {"rev-vdW-DF2": -1.17, "r²SCAN+rVV10": -1.26, "optB88-vdW": -1.11, "RPBE": -1.05}}]}, {"dose": "Zn(C2H5)2", "sum": "4 Zn(C2H5)2(g) + 2 C2* → 4 Zn(g) + 10 C2H4(g)", "steps": [{"step": "Zn(C2H5)2(g) → Zn(C2H5)2*", "times": "4", "rev-vdW-DF2": [-1.15, 0.0, 4.9, 4.8, 4.8], "r²SCAN+rVV10": [-1.48, 0.0, 4.9, 4.8, 4.8], "optB88-vdW": [-1.2, 0.0, 4.9, 4.8, 4.8], "RPBE": [0.25, 0.25, -1.7, -1.1, -0.7]}, {"step": "Zn(C2H5)2* → Zn(C2H5)* + C2H5*, with no saddle by assumption", "times": "4", "note": "Many starts of Zn(C2H5)2* fell apart as they relaxed on the learned potential PET-MAD, so the simulation lets it split and rejoin with no saddle, beside any path that has one. DFT didn't test that.", "reaction_energy_eV": {"rev-vdW-DF2": -0.9, "r²SCAN+rVV10": -0.8, "optB88-vdW": -0.83, "RPBE": -1.03}}, {"step": "Zn(C2H5)* → Zn* + C2H5*", "times": "4", "rev-vdW-DF2": [0.03, 0.73, 4.8, 6.1, 7.0], "r²SCAN+rVV10": [0.02, 0.7, 5.1, 6.3, 7.2], "optB88-vdW": [0.12, 0.75, 4.5, 5.8, 6.8], "RPBE": [0.61, 1.13, 0.5, 2.6, 4.0], "bonds_at_the_saddle": "Zn–C 2.18 Å", "log10_prefactor": 12.5}, {"step": "C2H5* → C2H4* + H*", "times": "8", "rev-vdW-DF2": [-0.36, 0.23, 11.4, 11.6, 11.8], "r²SCAN+rVV10": [-0.33, 0.29, 10.7, 11.0, 11.3], "optB88-vdW": [-0.3, 0.31, 10.4, 10.8, 11.1], "RPBE": [-0.17, 0.4, 9.6, 10.1, 10.5], "bonds_at_the_saddle": "C–H 1.47 Å", "log10_prefactor": 13.6}, {"step": "C2* + H* → CHC*", "times": "2", "rev-vdW-DF2": [-0.51, 0.79, 5.5, 6.9, 7.9], "r²SCAN+rVV10": [-0.42, 0.86, 4.7, 6.3, 7.4], "optB88-vdW": [-0.53, 0.82, 5.1, 6.6, 7.6], "RPBE": [-0.57, 0.78, 5.6, 7.0, 7.9], "bonds_at_the_saddle": "C–H 1.46 Å", "log10_prefactor": 13.8}, {"step": "CHC* + H* → CH2C*", "times": "2", "rev-vdW-DF2": [0.03, 0.87, 3.9, 5.5, 6.7], "r²SCAN+rVV10": [0.11, 0.86, 4.0, 5.6, 6.7], "optB88-vdW": [-0.08, 0.89, 3.7, 5.4, 6.5], "RPBE": [-0.16, 0.84, 4.2, 5.8, 6.9], "bonds_at_the_saddle": "C–H 1.34 Å", "log10_prefactor": 13.2}, {"step": "CH2C* + H* → CH2CH*", "times": "2", "rev-vdW-DF2": [0.34, 0.65, 6.4, 7.6, 8.5], "r²SCAN+rVV10": [0.26, 0.61, 6.8, 8.0, 8.8], "optB88-vdW": [0.33, 0.66, 6.2, 7.5, 8.4], "RPBE": [0.3, 0.65, 6.4, 7.6, 8.5], "bonds_at_the_saddle": "C–H 1.67 Å", "log10_prefactor": 13.3}, {"step": "CH2CH* + H* → C2H4*", "times": "2", "rev-vdW-DF2": [-0.02, 0.58, 7.2, 8.3, 9.1], "r²SCAN+rVV10": [-0.04, 0.58, 7.2, 8.4, 9.1], "optB88-vdW": [-0.08, 0.58, 7.1, 8.3, 9.1], "RPBE": [-0.13, 0.57, 7.3, 8.4, 9.2], "bonds_at_the_saddle": "C–H 1.75 Å", "log10_prefactor": 13.4}, {"step": "C2H4* → C2H4(g)", "times": "10", "rev-vdW-DF2": [1.1, 1.1, 5.0, 7.0, 8.3], "r²SCAN+rVV10": [1.29, 1.29, 3.0, 5.3, 6.9], "optB88-vdW": [1.01, 1.01, 5.9, 7.8, 9.0], "RPBE": [0.24, 0.24, 13.0, 13.1, 13.1], "log10_prefactor": 16.7}, {"step": "Zn* → Zn(g)", "times": "4", "rev-vdW-DF2": [1.52, 1.52, -1.9, 0.8, 2.7], "r²SCAN+rVV10": [1.83, 1.83, -5.2, -1.9, 0.4], "optB88-vdW": [1.49, 1.49, -1.6, 1.0, 2.9], "RPBE": [1.06, 1.06, 2.9, 4.8, 6.1], "log10_prefactor": 14.1}]}]}, "competing_reactions": {"fastest_steps_of_each_reactant_and_ligand": {"Ni(Me-amd)2*": [{"step": "Ni(Me-amd)2* → Ni(CH3NC(CH3)NCH2)(Me-amd)* + H*", "values": "as above"}, {"step": "Ni(Me-amd)2* → Ni(Me-amd)* + Me-amd*", "rev-vdW-DF2": [0.27, 0.94, 5.5, 7.3, 8.5], "r²SCAN+rVV10": [0.03, 0.78, 7.2, 8.7, 9.7], "optB88-vdW": [0.16, 0.85, 6.5, 8.1, 9.2], "RPBE": [-0.67, 0.32, 12.1, 12.7, 13.1], "bonds_at_the_saddle": "Ni–N 2.97 Å", "log10_prefactor": 15.6}, {"step": "Ni(Me-amd)2* + H* → Ni(Me-amd)* + HMe-amd*", "note": "Its top is the highest of several saddles.", "rev-vdW-DF2": [0.55, 1.54, -0.5, 2.4, 4.4], "r²SCAN+rVV10": [0.49, 1.59, -1.0, 2.0, 4.0], "optB88-vdW": [0.45, 1.5, -0.1, 2.7, 4.7], "RPBE": [-0.2, 1.07, 4.5, 6.5, 7.9], "bonds_at_the_saddle": "Ni–N 1.96 Å, N–H 1.43 Å", "log10_prefactor": 15.9}, {"step": "Ni(Me-amd)2* → Ni(Me-amd)2(g)", "rev-vdW-DF2": [3.37, 3.37, -11.2, -5.0, -0.6], "r²SCAN+rVV10": [3.81, 3.81, -15.9, -8.9, -4.0], "optB88-vdW": [3.37, 3.37, -11.2, -5.0, -0.7], "RPBE": [-0.29, 0.0, 13.0, 13.1, 13.1], "log10_prefactor": 24.6}], "Zn(C2H5)2*": [{"step": "Zn(C2H5)2* → Zn(C2H5)* + C2H5*", "note": "Its lowest proposed path had no saddle. Any further barrier is the height of a pose on that path over the lowest one.", "rev-vdW-DF2": [-0.9, 0.04, 11.6, 11.6, 11.7], "r²SCAN+rVV10": [-0.8, 0.06, 11.3, 11.4, 11.5], "optB88-vdW": [-0.83, 0.06, 11.3, 11.4, 11.5], "RPBE": [-1.03, 0.15, 10.4, 10.7, 10.8], "log10_prefactor": 12.0}, {"step": "Zn(C2H5)2* → Zn(C2H5)2(g)", "rev-vdW-DF2": [1.15, 1.15, 4.7, 6.7, 8.1], "r²SCAN+rVV10": [1.48, 1.48, 1.1, 3.8, 5.7], "optB88-vdW": [1.2, 1.2, 4.1, 6.3, 7.8], "RPBE": [-0.25, 0.0, 13.0, 13.1, 13.1], "log10_prefactor": 16.8}], "Me-amd*": [{"step": "Me-amd* → CH3NC(CH3)NCH2* + H*", "values": "as above"}], "C2H5*": [{"step": "C2H5* → C2H4* + H*", "values": "as above"}, {"step": "C2H5* → CH3CH* + H*", "rev-vdW-DF2": [-0.27, 0.41, 9.8, 10.4, 10.8], "r²SCAN+rVV10": [-0.15, 0.5, 8.8, 9.6, 10.1], "optB88-vdW": [-0.22, 0.47, 9.2, 9.9, 10.4], "RPBE": [-0.19, 0.48, 9.1, 9.8, 10.3], "bonds_at_the_saddle": "C–H 1.61 Å", "log10_prefactor": 14.0}, {"step": "C2H5* → CH2* + CH3*", "rev-vdW-DF2": [0.04, 0.95, 4.1, 5.8, 7.0], "r²SCAN+rVV10": [0.05, 1.1, 2.6, 4.5, 5.9], "optB88-vdW": [0.13, 0.97, 3.9, 5.6, 6.8], "RPBE": [0.29, 1.07, 2.9, 4.7, 6.1], "bonds_at_the_saddle": "C–C 2.08 Å", "log10_prefactor": 14.2}]}, "the_precursor_alone": {"about": "One dose and purge of the precursor on the clean face at 400 °C, in rev-vdW-DF2's simulation.", "gases_given_off_less_taken_up_per_nm2": {"H2(g)": 17, "HCN(g)": 9.5, "Ni(Me-amd)2(g)": -2.4, "C2H2(g)": 0.02}, "left_on_each_nm2": {"C2*": 4.7, "C*": 0.093}, "one_of_its_routes": "Ni(Me-amd)2(g) → Ni(s) + 4 HCN(g) + 7 H2(g) + 2 C2*", "steps": [{"step": "Ni(Me-amd)2(g) → Ni(Me-amd)2*", "values": "as above"}, {"step": "Ni(Me-amd)2* → Ni(CH3NC(CH3)NCH2)(Me-amd)* + H*", "values": "as above"}, {"step": "Ni(CH3NC(CH3)NCH2)(Me-amd)* → Ni(Me-amd)* + CH3NC(CH3)NCH2*", "values": "as above"}, {"step": "Ni(Me-amd)* → Ni* + Me-amd*", "values": "as above"}, {"step": "Me-amd* → CH3NC(CH3)NCH2* + H*", "values": "as above"}, {"step": "CH3NC(CH3)NCH2* → CH3NC(CH3)NCH* + H*", "times": "2", "values": "as above"}, {"step": "CH3NC(CH3)NCH* → CH3NC(CH3)NC* + H*", "times": "2", "values": "as above"}, {"step": "CH3NC(CH3)NC* → CH2NC(CH3)NC* + H*", "times": "2", "values": "as above"}, {"step": "CH2NC(CH3)NC* → CHNC(CH3)NC* + H*", "times": "2", "values": "as above"}, {"step": "CHNC(CH3)NC* → CNC(CH3)NC* + H*", "times": "2", "values": "as above"}, {"step": "CNC(CH3)NC* → CNC(CH2)NC* + H*", "times": "2", "values": "as above"}, {"step": "CNC(CH2)NC* → CH2CNC* + CN*", "times": "2", "values": "as above"}, {"step": "CH2CNC* → CH2C* + CN*", "times": "2", "values": "as above"}, {"step": "CH2C* → CHC* + H*", "times": "2", "values": "as above"}, {"step": "CHC* → C2* + H*", "times": "2", "values": "as above"}, {"step": "CN* + H* → HCN*", "times": "4", "values": "as above"}, {"step": "HCN* → HCN(g)", "times": "4", "values": "as above"}, {"step": "2 H* → H2*, with no saddle by assumption", "times": "7", "values": "as above"}, {"step": "H2* → H2(g)", "times": "7", "values": "as above"}, {"step": "Ni* → Ni(s)", "values": "as above"}]}, "by_thermodynamics": {"about": "Each reactant's most favourable overall reaction by itself or with the film, whatever its rate, among the calculated solids and this network's gases, by rev-vdW-DF2's free energy at 300 °C.", "Ni(Me-amd)2": {"reaction": "Ni(Me-amd)2(g) → Ni(s) + 7/2 C(s) + 2 N2(g) + 9/2 CH4(g)", "electronic energy, and free energy at 200, 300 and 400 °C with each gas at 1 bar, in eV": {"rev-vdW-DF2": [-3.62, -7.42, -8.11, -8.79], "r²SCAN+rVV10": [-3.66, -7.45, -8.15, -8.83], "optB88-vdW": [-3.75, -7.54, -8.24, -8.92], "RPBE": [-4.39, -8.19, -8.88, -9.56]}, "agreement": "The functionals agree on the sign at 300 °C, where they differ by up to 0.77 eV, or 9% of its mean size."}, "Zn(C2H5)2": {"reaction": "Ni(s) + Zn(C2H5)2(g) → NiZn(s) + 3/2 C(s) + 5/2 CH4(g)", "electronic energy, and free energy at 200, 300 and 400 °C with each gas at 1 bar, in eV": {"rev-vdW-DF2": [-2.79, -3.54, -3.67, -3.81], "r²SCAN+rVV10": [-2.99, -3.74, -3.87, -4.01], "optB88-vdW": [-2.77, -3.52, -3.66, -3.79], "RPBE": [-2.32, -3.06, -3.2, -3.33]}, "agreement": "The functionals agree on the sign at 300 °C, where they differ by up to 0.67 eV, or 19% of its mean size."}}, "decomposition_in_the_gas": {"method": "Single points in Gaussian bases in our DFT code, on PBE0-D3(BJ) structures, for the single steps that a search with the learned potential OrbMol-v2 found likeliest. Saddles have transition-state theory's rates, and bonds that break without one a ceiling, from rejoining at every collision. The rates are for 10 Pa of the vapour in 100 Pa of N2, and are forward ones alone, so less is lost where the products rejoin. Surfaces, chains and routes of several steps aren't counted, and can be far faster. Against 5 measured rates of silanes' and aluminium alkyls' eliminations at high pressure, the rates were off by a mean factor of 18.1 in ωB97M-V, 19.8 in PBE0-D3(BJ) and 86.0 in r²SCAN-D4. As free-energy barriers, in ωB97M-V, 8 differences between them of over 0.2 eV (0.68 on average) were 29% off, and 100% had the right sign. So ωB97M-V missed our pass mark (tenfold, with differences under 50% off and 85% right in sign). No transition metal's rate was checked, nor the slowing at low pressure. These rates aren't in the simulation.", "Ni(Me-amd)2": {"fastest_at_400_°C": "Ni(Me-amd)2 → NiH(Me-amd) + CH3NC(CH3)NCH2", "doubts": ["Some of these results are doubtful; see the notes after them."], "log10 of a ceiling on the calculated channels' forward rate per second at 200, 300 and 400 °C": {"ωB97M-V": [-7.4, -2.3, 1.3], "PBE0-D3(BJ)": [-8.8, -3.4, 0.4], "r²SCAN-D4": [-7.5, -3.5, -0.3], "ωB97M(2)": [-10.5, -4.7, -1.8], "CCSD(T)": [-9.3, -5.1, -1.8]}, "notes_on_the_results": {"doubts": ["The fastest channel, Ni(Me-amd)2 → NiH(Me-amd) + CH3NC(CH3)NCH2, needs a change of spin, so its real rate may be lower by many powers of ten.", "ωB97M-V's energy of Ni(Me-amd)2 → NiH(Me-amd) + CH3NC(CH3)NCH2 is 43 kJ/mol below CCSD(T)'s 326 (both electronic), so the main value is unsure.", "The energy of Ni(Me-amd)2 → NiH(Me-amd) + CH3NC(CH3)NCH2 by ωB97M(2) lies 43 kJ/mol outside the other functionals' 283 to 305 (all electronic). Either side may be wrong."]}}, "Zn(C2H5)2": {"fastest_at_400_°C": "Zn(C2H5)2 → Zn(C2H5) + C2H5", "doubts": ["The total lacks Zn(C2H5)2 → Zn(CH3CH) + C2H6, which has no rate but may be faster."], "log10 of a ceiling on the calculated channels' forward rate per second at 200, 300 and 400 °C": {"ωB97M-V": [-8.5, -4.7, -1.7], "PBE0-D3(BJ)": [-8.0, -4.0, -0.7], "r²SCAN-D4": [-6.4, -2.9, 0.0], "ωB97M(2)": [-8.7, -5.0, -2.1], "CCSD(T)": [-8.4, -4.7, -2.1]}}}}, "simulated_growth": {"about": "Simulated every 25 °C. Growth is the metal's atoms a nm² in the last cycle, and counts from 0.15. It's unlimited, as in chemical vapour deposition, if it's over 30 or if a dose of the precursor by itself still deposits over a quarter as much after 200 to 1,900 s of it, on the shared steps, which lack any traps or routes that this cycle's add. That deposit may then still be changing, by tenfold or more. What one reactant deposits otherwise is named at about that share, and etching is a net loss of the metal. Such rates assume an endless supply of gas. Self-limited growth needn't be saturated, since the cycle may clear the residues that stop a reactant by itself. A window is where growth is self-limited, the metal's share of the deposit is within 9 at.% of the film's, the precursor doesn't go on depositing with its residues, and no foreign solid is named. One is named only if it's favoured at the end of every dose (in unlimited growth, of the precursor's), among the elements and the incomplete set of compounds, nearly all binary, that were calculated. The face also has to hold over one atom a nm² of each of its foreign elements, even if only in whole ligands, so a solid may be favoured within a window too. Of several, the one that gains most for each of its atoms is named, though another may be more stable. All four functionals put every checked deposition from a halide, a carbonyl or RuO4 too far uphill, by about half of its enthalpy's mean size, so a lack of growth, or etching, may be false even where they agree.", "doubt": "The precursor's carbon has no sink in the model's main runs, so any that stays shuts the face, and limits the growth by assumption. A lack of deposition by the precursor alone, or a window's upper end, is therefore no sign that it's stable. In the other limit, if its carbon can also become graphite with no barrier, which may be too easy, the precursor alone first goes on depositing at 300 °C in rev-vdW-DF2. Only bare C atoms and chains become graphite, so any other fragments can jam the face, and delay that by over 100 K. Zn leaves as fast as its vapour pressure in the model allows at 50 to 150 °C in rev-vdW-DF2; 200 to 650 °C in r²SCAN+rVV10; 50 to 100 °C in optB88-vdW. That rate is an upper bound, and the pressure can be several powers of ten off, so any etching, onset or end of growth there is unsure.", "rev-vdW-DF2": {"outcomes": {"50 to 100 °C": "the cycles deposit an excess of the co-reactant's metal, with solid C favoured; the co-reactant by itself, from the clean face, goes on depositing its own metal", "125 °C": "no growth of Ni, with solid C favoured; the co-reactant by itself, from the clean face, goes on depositing its own metal", "150 to 650 °C": "no growth of Ni, with solid C favoured"}, "°C": [100, 150, 200, 250, 300, 350, 400], "Ni in a cycle": [0, 0, 0, 0, 0, 0, 0.0057], "Zn in a cycle": [14, 0, 0, 0, 0, 0, 0], "Ni from the precursor alone, with no sink for its carbon": [0, 0, 0, 0, 0, 0, 0], "Ni from the precursor alone, if its residues can form solids, and its carbon graphite, with no barrier": [0, 0, 0, 0.014, 0.46, 2.5, 13], "atoms from Zn(C2H5)2 alone, in one dose after a long exposure of the clean face": [61, 0, 0, 0, 0, 0, 0], "still_changing_in_the_last_cycle": "50 to 75 °C", "C left in broken ligands by its first dose": [12, 12, 12, 12, 11, 7.5, 9.5], "at_400_°C_where_the_cycles_give_no_growth": {"left_on_each_nm2": {"C2*": 4.7, "C*": 0.093}, "most_limiting_step": "C2H2* → C2H2(g), in the dose and purge of Zn(C2H5)2. Its barrier on the bare face is 2.83 eV. Made ten times faster both ways, it raises the growth a few cycles later from 0.0057 to 0.017, the most of 42 tried that pile up no residue. Over the last 20 of 200 more cycles the mean growth is 0.017 with that haste, and 0.0057 without."}}, "r²SCAN+rVV10": {"outcomes": {"50 to 625 °C": "the cycles deposit an excess of the co-reactant's metal, with solid C favoured; the co-reactant by itself, from the clean face, goes on depositing its own metal", "650 °C": "no growth of Ni, with solid C favoured"}, "°C": [100, 150, 200, 250, 300, 350, 400], "Ni in a cycle": [0, 0, 0, 0, 0, 0, 0], "Zn in a cycle": [18, 220, 1200, 41000, 440000, 1200000, 2700000], "Ni from the precursor alone, with no sink for its carbon": [0, 0, 0, 0, 0, 0, 0], "Ni from the precursor alone, if its residues can form solids, and its carbon graphite, with no barrier": [0, 0, 0, 0.0083, 0.18, 1.8, 8.4], "atoms from Zn(C2H5)2 alone, in one dose after a long exposure of the clean face": [1700, 13000, 53000, 160000, 440000, 1200000, 2700000], "still_changing_in_the_last_cycle": "50 to 75 and 250 to 275 °C", "C left in broken ligands by its first dose": [15, 15, 15, 14, 12, 9.0, 9.4]}, "optB88-vdW": {"outcomes": {"50 °C": "the cycles deposit an excess of the co-reactant's metal, with solid C favoured; the co-reactant by itself, from the clean face, goes on depositing its own metal", "75 to 650 °C": "no growth of Ni, with solid C favoured"}, "°C": [100, 150, 200, 250, 300, 350, 400], "Ni in a cycle": [0, 0, 0, 0, 0.012, 0.01, 0.017], "Ni from the precursor alone, with no sink for its carbon": [0, 0, 0, 0, 0.017, 0, 0], "Ni from the precursor alone, if its residues can form solids, and its carbon graphite, with no barrier": [0, 0, 0, 0.0057, 0.35, 2.0, 8.5], "still_changing_in_the_last_cycle": "50 °C", "C left in broken ligands by its first dose": [12, 12, 12, 12, 11, 7.1, 9.4], "at_400_°C_where_the_cycles_give_no_growth": {"left_on_each_nm2": {"C2*": 4.7, "C*": 0.14}, "most_limiting_step": "C2H2* → C2H2(g), in the dose and purge of Zn(C2H5)2. Its barrier on the bare face is 2.65 eV. Made ten times faster both ways, it raises the growth a few cycles later from 0.017 to 0.49, the most of 46 tried that pile up no residue. Over the last 20 of 200 more cycles the mean growth is 0.49 with that haste, and 0.017 without."}}, "RPBE": {"outcomes": {"50 to 650 °C": "no growth of Ni, with solid C favoured"}, "°C": [100, 150, 200, 250, 300, 350, 400], "Ni in a cycle": [0, 0, 0, 0, 0, 0, 0], "Ni from the precursor alone, with no sink for its carbon": [0, 0, 0, 0, 0, 0, 0], "Ni from the precursor alone, if its residues can form solids, and its carbon graphite, with no barrier": [0, 0, 0, 0, 0, 0, 0], "C left in broken ligands by its first dose": [0, 0, 0, 0, 0, 0, 0], "at_400_°C_where_the_cycles_give_no_growth": {"left_on_each_nm2": {"C2*": 2.3, "C*": 0.053}}}, "rev-vdW-DF2, if every adsorbate crowds every other": {"50 to 275 °C": "no growth of Ni, with solid C favoured", "300 to 325 °C": "self-limited growth, with solid C favoured", "350 to 650 °C": "no growth of Ni, with solid C favoured"}}, "one_simulated_cycle": {"about": "Cycle 3 of rev-vdW-DF2's simulation at 400 °C, on each nm². Only the largest amounts are given.", "doses": [{"dose": "Ni(Me-amd)2", "gases_given_off_less_taken_up": {"H2(g)": 0.041, "HCN(g)": 0.022, "Ni(Me-amd)2(g)": -0.0057}, "left_after_its_purge": {"C2*": 4.7, "C*": 0.094}}, {"dose": "Zn(C2H5)2", "gases_given_off_less_taken_up": {"C2H4(g)": 8200000, "H2(g)": 4300000, "Zn(C2H5)2(g)": -4200000, "Zn(g)": 4200000, "C2H2(g)": 160000, "C2H6(g)": 38000, "CH4(g)": 7.1}, "left_after_its_purge": {"C2*": 4.7, "C*": 0.093}}]}, "simulated_window_up_to_400_°C": {"rev-vdW-DF2": "none", "r²SCAN+rVV10": "none", "optB88-vdW": "none", "RPBE": "none", "agreement": "No functional has one.", "rev-vdW-DF2, if every adsorbate crowds every other": "none"}}